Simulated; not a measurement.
{"formula": "CoGeIrO6", "space_group": "P-31c", "property": "effective masses", "method": {"name": "r²SCAN+U without spin–orbit coupling or phonons, as the bare bands' conductivity masses, averaged over each edge's carriers at 300 K", "program": "The DFT code and BoltzTraP2 26.3.1", "known_error": "We have no test on magnets, whose masses depend strongly on the functional and the U."}, "notes": ["A carrier's mass is the harmonic mean over directions.", "The distance to the next band is the least at one k-point, among the states within 0.1 eV of the edge.", "The masses are averaged over magnetic domains.", "Spin–orbit coupling on its heavy atoms can change the masses markedly.", "The moments are held in their order, which a real crystal may have lost at 300 K. Another order, even of nearly the same energy, can halve or double a heavy mass.", "These masses can depend strongly on the U, and with the same U two codes differed by a quarter in one of our tests. Real carriers in such a crystal may hop as small polarons, which are left out.", "The remaining notes are on the crystal's structure and ground state.", "The magnetic orders were compared without spin–orbit coupling, which is strong on Ir, and can change which is lowest.", "r²SCAN+U can choose the wrong magnetic order, or give one to a crystal that really has none."], "caution": "Some of these results are doubtful; see the notes after them.", "values": {"electron_mass_mₑ": 1.7, "electron_masses_by_direction_mₑ": {"in the ab plane": 1.2, "along c": 14}, "electron_density_of_states_mass_mₑ": 2.6, "effective_density_of_conduction_states_at_300_K_per_cm3": 1.1e+20, "distance_to_the_next_conduction_band_of_its_spin_eV": 0.0, "hole_mass_mₑ": 2.5, "hole_masses_by_direction_mₑ": {"in the ab plane": 2.5, "along c": 2.5}, "hole_density_of_states_mass_mₑ": 2.9, "effective_density_of_valence_states_at_300_K_per_cm3": 1.2e+20, "distance_to_the_next_valence_band_of_its_spin_eV": 0.04}, "structure": {"cell": {"a": 4.986, "c": 8.716}, "sites": [["Co", "2b", 0, 0, 0], ["Ge", "2c", "1/3", "2/3", 0.25], ["Ir", "2d", "2/3", "1/3", 0.25], ["O", "12i", 0.0059, 0.3561, 0.1329]], "relaxed_in": "r²SCAN+U (U = 2.3 eV on Co)", "starting_structure": "a calculated one from the Alexandria database"}, "ground_state": {"method": "r²SCAN+U", "program": "dft", "energy_above_hull_meV_per_atom": 89, "magnetic_order": "antiferromagnetic", "kind_of_order_is_decided_in_this_method": false}, "notes_on_the_results": {"notes": ["The gap of these bands, 0.22 eV, is well under HSE06's, 1.17, but HSE06 can overstate the gaps of such compounds, so either may be the nearer.", "The real crystal may be a metal, without these band edges.", "The magnetic cell is twice as large as the crystal's primitive cell. That folds the bands, so the next band can be the same one, brought from another wavevector.", "The remaining notes are on the crystal's structure and ground state.", "The magnetic order is undecided, since the states that were compared may fill their orbitals differently.", "In its magnetic order, a distortion strains the crystal by up to 0.3%, which is averaged out in the structure that is given.", "The ground state's band edges weren't searched for again with spin–orbit coupling, so its gap with that may be too wide.", "The crystal has moments on Ir, which has no U, and in our tests on such compounds so narrow a gap in r²SCAN+U was typically a seventh of HSE06's."]}, "run_times": {"this_property": ["r²SCAN+U single point with band energies, 5 runs (36 atoms, 160 k-points, spin-polarised): from 61 s (bands at 48 k-points) to 2.5 min (bands at 258 k-points) on 16 vCPUs (AMD EPYC), summing to 10 min.", "BoltzTraP2, band interpolation and Boltzmann transport (36 atoms, 16 bands, 554 irreducible k-points): 8 s on 4 vCPUs (AMD EPYC).", "Together these used 2.7 vCPU-hours."]}}